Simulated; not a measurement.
{"formula": "MoO(P2O7)", "space_group": "P2_1/c", "property": "spin–orbit splittings at the band edges", "method": {"name": "r²SCAN with spin–orbit coupling", "program": "dft", "known_error": "In our tests on 11 semiconductors with no atom heavier than tellurium, r²SCAN's split-off energies were typically 5% under the measured ones (in Carrier and Wei, arXiv:cond-mat/0403409), while its gaps are usually too narrow, and its spin splittings have had only one test against measurement (Sakano et al., arXiv:1205.3005)."}, "notes": ["The bands, and so the gap, were made self-consistent with spin–orbit coupling, with no atom moved.", "The crystal has an inversion, which with time reversal keeps every level twofold, so no band's spins are split.", "The remaining notes are on the crystal's structure and ground state.", "The gap in r²SCAN is typically 20 to 30% too narrow, by our tests."], "structure": {"cell": {"a": 4.84, "b": 12.853, "c": 10.963, "beta": 110.41}, "sites": [["Mo", "4e", 0.0961, 0.0639, 0.2827], ["P", "4e", 0.3187, 0.0945, 0.6173], ["P", "4e", 0.3879, 0.7401, 0.2046], ["O", "4e", 0.1071, 0.0458, 0.1355], ["O", "4e", 0.1068, 0.0968, 0.4811], ["O", "4e", 0.1968, 0.0394, 0.7135], ["O", "4e", 0.1998, 0.6691, 0.2625], ["O", "4e", 0.2245, 0.682, 0.6111], ["O", "4e", 0.4157, 0.1638, 0.3392], ["O", "4e", 0.3782, 0.2112, 0.6642], ["O", "4e", 0.3843, 0.5454, 0.87]], "relaxed_in": "r²SCAN", "starting_structure": "a calculated one from the Materials Project"}, "values": {"r²SCAN_gap_without_the_coupling_eV": 2.11, "r²SCAN_gap_with_the_coupling_eV": 2.11, "valence_top_at": "Γ", "conduction_bottom_at": "Γ", "valence_spin_splitting_meV": 0, "valence_spin_splitting_coefficient_α_eV_Å": 0, "conduction_spin_splitting_meV": 0, "conduction_spin_splitting_coefficient_α_eV_Å": 0}, "ground_state": {"method": "r²SCAN", "program": "dft", "energy_above_hull_meV_per_atom": 23, "magnetic_order": "none"}, "notes_on_the_results": {"notes": ["Without the coupling, neither edge is a threefold level that lies clear of the other bands, so no split-off energy is given.", "The remaining notes are on the crystal's structure and ground state.", "The crystal lies 23 meV per atom above another structure of this formula, one from the Materials Project in space group P2_12_12."]}, "run_times": {"this_property": ["r²SCAN+SOC single point with band energies (44 atoms, 20 k-points, with a search for the band edges over many further k-points): 57 s on 16 vCPUs (Intel Xeon)."]}}